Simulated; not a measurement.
{"formula": "Lu5GaS9", "space_group": "P-1", "property": "elastic stiffness", "method": {"name": "r²SCAN, from the stresses under strains of about 1% with the atoms relaxed, at 0 K", "program": "dft", "known_error": "In our tests of r²SCAN on semiconductors and insulators without moments, the bulk modulus was typically 6% from the measured one (167 crystals), and the shear modulus 4%, mostly too high (57)."}, "notes": ["The constants are the independent ones, in Voigt's notation, with x along a and y in the plane of a and b.", "The first three moduli are a polycrystal's, as Hill's means of Reuss's and Voigt's bounds, and they give the sound speeds and the Debye temperature. The hydrostatic bulk modulus is a single crystal's, in the limit of zero pressure. The minimum conductivity is Cahill's estimate of what vibrations alone would carry in the same solid fully disordered, at high temperature, and isn't the crystal's.", "An elastically stable crystal can still have unstable vibrations.", "The remaining notes are on the crystal's structure and ground state.", "The gap in r²SCAN is typically 20 to 30% too narrow, by our tests."], "values": {"bulk_modulus_GPa": 54.3, "shear_modulus_GPa": 33.7, "young_modulus_GPa": 83.7, "poisson_ratio": 0.24, "elastically_stable": true, "elastic_constants_GPa": {"C11": 99.6, "C12": 39.2, "C13": 27.6, "C22": 97.3, "C23": 31.4, "C33": 96.8, "C44": 31.9, "C55": 30.3, "C66": 44.0, "C14": -1.5, "C15": 3.2, "C16": -1.0, "C24": -3.9, "C25": 1.4, "C26": 1.9, "C34": 5.8, "C35": 1.9, "C36": -1.2, "C45": -1.9, "C46": 2.0, "C56": -0.3}, "density_g_per_cm3": 5.71, "hydrostatic_bulk_modulus_GPa": 54.2, "bulk_modulus_bounds_GPa": [54.2, 54.5], "shear_modulus_bounds_GPa": [33.0, 34.3], "universal_anisotropy_index": 0.19, "bulk_over_shear_modulus": 1.61, "young_moduli_along_x_y_z_GPa": [81.0, 76.2, 82.3], "linear_compressibilities_along_x_y_z_per_TPa": [5.95, 5.68, 6.84], "longitudinal_sound_speed_km_per_s": 4.17, "transverse_sound_speed_km_per_s": 2.43, "mean_sound_speed_km_per_s": 2.69, "debye_temperature_K": 278, "minimum_lattice_thermal_conductivity_W_per_m_K": 0.6}, "structure": {"cell": {"a": 7.745, "b": 10.045, "c": 10.147, "alpha": 106.29, "beta": 100.27, "gamma": 101.86}, "sites": [["Lu", "2i", 0.0358, 0.1891, 0.4565], ["Lu", "2i", 0.1375, 0.8537, 0.2227], ["Lu", "2i", 0.2486, 0.4896, 0.0101], ["Lu", "2i", 0.3097, 0.8218, 0.8782], ["Lu", "2i", 0.361, 0.1575, 0.7668], ["Ga", "2i", 0.3772, 0.5978, 0.4747], ["S", "2i", 0.0484, 0.6678, 0.9572], ["S", "2i", 0.0869, 0.9819, 0.8147], ["S", "2i", 0.1396, 0.3217, 0.7359], ["S", "2i", 0.1884, 0.6634, 0.6097], ["S", "2i", 0.2324, 0.0038, 0.4942], ["S", "2i", 0.3258, 0.3508, 0.3996], ["S", "2i", 0.3493, 0.6766, 0.2794], ["S", "2i", 0.418, 0.9923, 0.1545], ["S", "2i", 0.4801, 0.3338, 0.0393]], "relaxed_in": "r²SCAN", "starting_structure": "a measured one from the Crystallography Open Database"}, "ground_state": {"method": "r²SCAN", "program": "dft", "energy_above_hull_meV_per_atom": 0, "magnetic_order": "none"}, "run_times": {"this_property": ["r²SCAN relaxation in a fixed cell for the elastic constants, 13 runs (30 atoms, 36 k-points): from 35 s to 2.2 min (both of those: 5 steps) on 16 vCPUs, summing to 20 min."]}}